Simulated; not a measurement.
{"fragment": "SiHI2", "formula": "SiHI2", "covered_by": "CH2CHCH2*, 4 in the cell, or 2.5 a nm²", "face": "IrSi(011)", "about": "Part of a network of reactions for the thermal atomic layer deposition of IrSi on itself. The slab was cut from the crystal at rev-vdW-DF2's lattice (a = 5.556, b = 3.295, c = 6.265 Å), and is 7.4 Å thick, with its lowest 50% of atoms held and Si outermost. In rev-vdW-DF2 it had the lowest surface energy, by only 1 to 3%, of 38 endings of 9 low-index faces that aren't polar, each in its smallest cell, at chemical potentials midway between those of the film's equilibria with its two neighbouring solids. In rev-vdW-DF2's tests of this slab with Cl, CO and an adatom, a finer k-mesh than the energies' moved an energy of adsorption by up to 0.03 eV (1.6%), and more held layers by 0.07 eV (4.1%), where the percentages are of those energies' mean size.", "method": "Plane-wave PAW DFT in our DFT code. rev-vdW-DF2 made the structures and vibrations, from starts that learned potentials proposed, and r²SCAN+rVV10, optB88-vdW and RPBE are single points on those structures. optB88-vdW is close kin to rev-vdW-DF2, so their agreement shows little. RPBE has no dispersion, so it binds large fragments too weakly, to the slab and to each other. A star marks what is adsorbed. Energies are electronic, with no zero-point energy unless they say so. PET-MAD ran with D3 dispersion. The slab is Ir48Si48, with its lowest 48 atoms held, in a cell of 1.57 nm² by 25 Å, with a dipole correction. Its k-mesh is 2×2 shifted for structures and 2×2 shifted for energies, which are extrapolated from a Gaussian smearing of 0.2 eV. Each energy had a search for lower electronic states. rev-vdW-DF2's also tested for a magnet, and the other methods have spin only where it found one. In a bond or a structure the slab's atoms are marked (s) and the layer's (l), and z is from the slab's highest atom under the layer alone. Atoms count as bonded within 1.22 times the sum of their covalent radii plus 0.1 Å, and hollows of different stacking aren't told apart. Wavenumbers are with the slab held still, so by the reduced mass the stretch of a bond to one of its atoms is too low, by up to about half where that atom is much the lighter. The layer is held still too, so the stretch of a heavy atom's bond to one of its light atoms can be several times too low. The layer's copies are spectators, and whatever the equation names is added to them. Every structure has that same count, which stay whole on the slab but are arranged anew, and its energy is taken against the layer alone, as its own search arranged it, which needn't be the lowest way. What is added can squeeze the spectators into the rest of a small cell, which can cost more than on a wide face at this coverage. Only a metal atom that is added, bare or in a complex, may bond to spectators, and not if one of its ligands is their like. Any other bond to one counts as another species, and so as another step. Whether such a layer would form, or last at a process's temperature, isn't tested here.", "the_layer_alone_in_rev-vdW-DF2": {"copies_by_their_bonds": {"C to 1 Ir; C to 1 Si (×2)": 4}}, "known_errors": ["Against 9 binding energies of H, O and small molecules on Ru, Rh and Ir, derived from measurements, the mean absolute error was 0.33 eV (29% of the mean size) in rev-vdW-DF2, 0.49 (43%) in r²SCAN+rVV10, 0.33 (29%) in optB88-vdW and 0.29 (25%) in RPBE. In rev-vdW-DF2, all of them were too strong. RPBE's error is mostly that of NH₃ and two alkanes, which it binds too weakly or not at all. In rev-vdW-DF2, 7 differences between them of over 0.2 eV (0.61 on average) were 25% off, and 100% had the right sign. So rev-vdW-DF2 missed our pass mark (0.2 eV and 25%, with differences under 50% off and 85% right in sign). Trends between faces are barely tested. No measured case had a halogen, a precursor or a large ligand, or was on Mo or a compound.", "That check is of clean faces. Among spectators only two values were checked, water's binding among O on Ru and CO's barrier to burning among O on Rh (with 0.44 of a layer, against the measured 0.5), and the mean absolute error was 0.18 eV (20% of the mean size) in rev-vdW-DF2, 0.33 (37%) in r²SCAN+rVV10, 0.18 (21%) in optB88-vdW and 0.27 (30%) in RPBE. These are too few for a pass.", "A lower arrangement may exist. A fragment that is no step's reactant has seldom had such a start.", "Of 161 random states and tops on covered faces, a search twice as long from another seed found one lower by over 0.1 eV for 29 (18%), by 1.12 eV at most, and only a higher one for 25. It found one for 1 of the 2 that had none.", "In 14 random cases with no spin in the narrower cells, VASP's r²SCAN+rVV10 gave the saddles' heights over their two ends within 0.008 eV of this program's on average (1.0% of their mean size), and 0.04 eV at worst."], "search": "The learned potential PET-MAD relaxed 64 starts, and then 32 changes to the lowest. Some were set aside, as it broke up (17 starts). Another learned potential relaxed the lowest again. DFT relaxed 4 of the proposed structures.", "reaction": "2 HI(g) + SiH4(g) → SiHI2* + 2.5 H2(g)", "its_energy_eV": {"covered": {"rev-vdW-DF2": -2.97, "r²SCAN+rVV10": -3.09, "optB88-vdW": -3.06, "RPBE": -1.62, "range": "1.47 eV, 55% of their mean size (0.12 eV without RPBE)", "signs": "agree"}, "clean": {"rev-vdW-DF2": -3.46, "r²SCAN+rVV10": -3.78, "optB88-vdW": -3.38, "RPBE": -2.31}}, "rise_from_the_clean_face_eV": {"rev-vdW-DF2": 0.5, "r²SCAN+rVV10": 0.69, "optB88-vdW": 0.32, "RPBE": 0.69, "range": "0.37 eV, 67% of their mean size (0.37 eV without RPBE)", "signs": "agree"}, "in_rev-vdW-DF2": {"bonded": "Si to 2 Ir; H to 1 Ir; I to 1 Si", "bonded_on_the_clean_face": "Si to 2 Ir; H to 1 Ir; I to 1 Si", "bonds_to_the_slab_Å": {"Si2–Ir(s)": [2.29, 2.45], "H3–Ir(s)": [1.81], "I4–Si(s)": [2.83]}, "own_bonds_Å": {"I1–Si2": 2.5, "Si2–H3": 1.67, "Si2–I4": 2.66}, "bader_charge_e": 0.35, "bader_charges_e": {"I1": -0.43, "Si2": 1.56, "H3": -0.42, "I4": -0.36}, "work_function_eV": {"the_layer_alone": 4.29, "with_it": 4.47}, "wavenumbers_cm-1": "30 33 60 71 83 105 263 280 416 512 925 1498", "to_the_nearest_spectators_Å": ["I1–H(l) 2.95", "I1–H(l) 3.00", "I4–H(l) 3.23"], "structure_Å": "I1 0.00 0.00 2.75; Si2 -1.22 -1.44 1.11; H3 -0.48 -2.94 1.14; I4 -3.30 -2.19 2.59; Ir(s) -2.05 -0.79 -0.92; Ir(s) 0.01 -2.71 -0.58; Si(s) -4.06 -2.02 -0.13; H(l) 1.90 -2.25 2.57; H(l) -2.35 1.86 2.54; H(l) -6.25 -3.44 2.19"}, "doubts": ["Some of these results are doubtful; see the notes after them."], "notes_on_the_results": {"doubts": ["In rev-vdW-DF2 2 of 5 starts of SiHI2* on the clean face didn't stay as they were. The lowest of those became SiHI* + I*, 0.56 eV below the given state, which may be short-lived."]}, "run_times": ["a search for a fragment's layers with the learned potential PET-MAD (208 atoms): 10,047 s on 16 vCPUs (AMD EPYC).", "anneals by molecular dynamics, and relaxations with a learned potential, and not DFT (128 atoms): 137 s on one shared H100.", "relaxations with a learned potential, and not DFT, 2 runs (128 to 132 atoms): 1 to 2 s each on one shared H100.", "rev-vdW-DF2 relaxation of a slab in our DFT code, 9 runs (128 to 132 atoms): 119 to 487 s each on 16 vCPUs (AMD EPYC, Intel Xeon).", "rev-vdW-DF2 single point on a slab in our DFT code, with a search for lower electronic states, 3 runs (128 to 132 atoms): 147 to 431 s each on 16 vCPUs (AMD EPYC, Intel Xeon).", "a search for a fragment's poses with the learned potential PET-MAD (100 atoms): 560 s on 16 vCPUs (Intel Xeon).", "a search for a fragment's poses among spectators with the learned potential PET-MAD (132 atoms): 533 s on 16 vCPUs (Intel Xeon).", "r²SCAN+rVV10 single point on a slab in our DFT code, with a search for lower electronic states, 2 runs (128 to 132 atoms): 257 to 578 s each on 16 vCPUs (AMD EPYC, Intel Xeon).", "optB88-vdW single point on a slab in our DFT code, with a search for lower electronic states, 2 runs (128 to 132 atoms): 58 to 84 s each on 16 vCPUs (AMD EPYC, Intel Xeon).", "RPBE single point on a slab in our DFT code, with a search for lower electronic states, 2 runs (128 to 132 atoms): 38 to 100 s each on 16 vCPUs (AMD EPYC, Intel Xeon).", "rev-vdW-DF2 force constants of an adsorbate by finite differences in our DFT code (132 atoms): 392 s on 16 vCPUs (AMD EPYC)."]}